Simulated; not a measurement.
{"formula": "C9H9NNaO7PS", "space_group": "P-1", "property": "refractive index and optical absorption", "method": {"name": "r²SCAN+rVV10 by independent particles, moved to HSE06's gap, without excitons, local fields, phonons or spin–orbit coupling", "program": "dft", "known_error": "In our tests on 54 crystals with direct gaps over 1.2 eV, it missed the refractive index measured below the gap by 3% on average, while Abbe numbers were about a quarter too high, and absorption near the edge was often only half the measured."}, "notes": ["Local fields would lower the index and the absorption most for light polarised perpendicular to its layers. In our tests on four layered semiconductors, that index less the one within the layers was 0.2 to 0.6 too high, so a large birefringence may be half the real one, and a small one many times too small or of the wrong sign.", "The onsets share the error of HSE06's gap. In our tests on 150 semiconductors to which it gave 1 to 4 eV, HSE06 missed the measured gap by 0.3 eV on average, and was up to about 1 eV too narrow in ionic ones.", "Coordinates of k are in the reciprocal axes of the conventional cell.", "The remaining notes are on the crystal's structure and ground state.", "The gap in r²SCAN+rVV10 is typically 20 to 30% too narrow, by our tests."], "values": {"refractive_index_at_long_wavelengths": 1.76, "electronic_permittivity": 3.09, "refractive_index_at_589_nm": 1.84, "refractive_index_at_589_nm_by_polarisation": {"at 47° from b": 1.59, "at 35° from c": 1.89, "at 33° from a": 2.0}, "birefringence_at_long_wavelengths": 0.291, "birefringence_at_589_nm": 0.407, "abbe_number": 7.9, "onset_of_direct_absorption_at_1_per_μm_eV": 2.78, "onset_above_band_gap_eV": 0.01, "onset_of_direct_absorption_at_10_per_μm_eV": 3.32, "direct_absorption_at_589_nm_per_μm": 0, "efficiency_of_an_ideal_solar_cell_0.5_μm_thick_by_direct_absorption_percent": 7.4}, "structure": {"cell": {"a": 6.206, "b": 8.836, "c": 11.626, "alpha": 98.76, "beta": 94.27, "gamma": 103.57}, "sites": [["Na", "2i", 0.2394, 0.2773, 0.2183], ["C", "2i", 0.0188, 0.6852, 0.5605], ["C", "2i", 0.0124, 0.9478, 0.3313], ["C", "2i", 0.0613, 0.2481, 0.5405], ["C", "2i", 0.0825, 0.8738, 0.4225], ["C", "2i", 0.2003, 0.1416, 0.9352], ["C", "2i", 0.2881, 0.0691, 0.8258], ["C", "2i", 0.2836, 0.3064, 0.5925], ["C", "2i", 0.3485, 0.2412, 0.6849], ["C", "2i", 0.459, 0.8803, 0.1652], ["P", "2i", 0.2189, 0.5823, 0.8494], ["O", "2i", 0.0483, 0.2176, 0.9147], ["O", "2i", 0.0629, 0.6827, 0.8912], ["O", "2i", 0.1067, 0.4048, 0.3888], ["O", "2i", 0.1276, 0.0627, 0.2959], ["O", "2i", 0.2353, 0.7353, 0.5891], ["O", "2i", 0.2728, 0.1263, 0.032], ["O", "2i", 0.385, 0.6489, 0.77], ["N", "2i", 0.206, 0.1179, 0.7201], ["H", "2i", -0.0032, 0.2594, 0.9933], ["H", "2i", 0.0897, 0.4331, 0.7934], ["H", "2i", 0.2311, 0.9407, 0.8183], ["H", "2i", 0.2525, 0.9197, 0.4632], ["H", "2i", 0.2858, 0.6925, 0.6607], ["H", "2i", 0.3375, 0.5512, 0.9482], ["H", "2i", 0.398, 0.4007, 0.5626], ["H", "2i", 0.3846, 0.8585, 0.0747], ["H", "2i", 0.39, 0.9672, 0.2168], ["S", "2i", 0.3974, 0.6981, 0.2265]], "relaxed_in": "r²SCAN+rVV10", "starting_structure": "a measured one from the Crystallography Open Database"}, "ground_state": {"method": "r²SCAN+rVV10", "program": "dft", "energy_above_hull_meV_per_atom": 240, "magnetic_order": "none"}, "notes_on_the_results": {"notes": ["Every transition is moved up by 0.68 eV, which makes the least direct gap 2.78 eV, as in HSE06. That is also its band gap, to within 0.02 eV.", "The transition across r²SCAN+rVV10's least direct gap, at the zone-boundary point k = (0, 0.5, 0), is weak: its Kane energy 2|p|²/m is 0.58 eV, as a mean over polarisations. The first transition at that point whose mean Kane energy is 1 eV or more lies 1.96 eV higher.", "Some polarisation reaches 1 per μm at 2.78 eV, and each has done so by 4.33 eV. But they don't all reach it at once until 4.65 eV.", "Up to 10 eV, the mean ε₂, smoothed, has 5 peaks, of which the lowest in energy and the most prominent are 1.2 at 3.4 eV, 1.9 at 5.0 eV, 1.9 at 6.1 eV and 2.7 at 8.9 eV.", "Sunlight (AM1.5G) offers 3.4 mA/cm² above the band gap of 2.76 eV, of which a film 500 nm thick on a mirror, with no reflection at its front, absorbs 3.3. With only the radiative loss of a perfect absorber with that gap, a film's efficiency would be 7.4%."]}, "run_times": {"this_property": ["HSE06 single point with band energies (58 atoms, 16 k-points, bands at 5 k-points): 54 s on 32 vCPUs (AMD EPYC).", "r²SCAN+rVV10 single point with independent-particle optics, 2 runs (58 atoms, 30 k-points): 34 s (1 k-point for the optics, 76 empty bands) and 9.2 min (144 empty bands) on 16 vCPUs (AMD EPYC).", "Together these used 3.1 vCPU-hours."]}}